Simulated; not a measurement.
{"formula": "Tl3Mg2NiF9", "space_group": "P-3m1", "property": "refractive index and optical absorption", "method": {"name": "r²SCAN+U by independent particles, moved to HSE06's gap, without excitons, local fields, phonons or spin–orbit coupling", "program": "dft", "known_error": "We have no test on magnets, and in our tests on 54 other crystals with direct gaps over 1.2 eV, it missed the refractive index measured below the gap by 3% on average."}, "notes": ["In a magnet one shift for all transitions is crude, and those within an ion's own shell, which colour many such crystals, are missing. If p, d or f levels of Tl form a band edge, spin–orbit coupling mixes them, which can brighten a weak or forbidden transition, though not one that parity forbids.", "The onsets share the error of HSE06's gap. In our tests on 44 magnetic insulators of 3d metals, HSE06 missed the measured gap, mostly an edge of absorption, by 0.7 eV on average, and was usually too wide.", "The remaining notes are on the crystal's structure and ground state.", "In our tests on five chlorides and bromides, the gap in r²SCAN with a U was up to 1.5 eV too narrow. We have tested no fluoride, whose gap may be several eV too narrow.", "r²SCAN+U can choose the wrong magnetic order, or give one to a crystal that really has none."], "caution": "Some of these results are doubtful; see the notes after them.", "values": {"refractive_index_at_long_wavelengths": 1.78, "electronic_permittivity": 3.18, "refractive_index_at_589_nm": 1.82, "birefringence_at_long_wavelengths": 0.0, "birefringence_at_589_nm": 0.0, "abbe_number": 36, "onset_of_direct_absorption_at_1_per_μm_eV": 4.96, "onset_above_band_gap_eV": 0.08, "onset_of_direct_absorption_at_10_per_μm_eV": 5.7, "direct_absorption_at_589_nm_per_μm": 0, "efficiency_of_an_ideal_solar_cell_0.5_μm_thick_by_direct_absorption_percent": 0.0}, "structure": {"cell": {"a": 5.774, "c": 7.074}, "sites": [["Tl", "1a", 0, 0, 0], ["Tl", "2d", "1/3", "2/3", 0.3369], ["Mg", "2d", "1/3", "2/3", 0.8362], ["Ni", "1b", 0, 0, 0.5], ["F", "3e", 0.5, 0, 0], ["F", "6i", 0.1674, 0.8326, 0.6679]], "relaxed_in": "r²SCAN+U (U = 2.4 eV on Ni)", "starting_structure": "a calculated one from the Alexandria database"}, "ground_state": {"method": "r²SCAN+U", "program": "dft", "energy_above_hull_meV_per_atom": 2, "magnetic_order": "antiferromagnetic", "kind_of_order_is_decided_in_this_method": false}, "notes_on_the_results": {"notes": ["Every transition is moved up by 0.85 eV, which makes the least direct gap 4.88 eV, as in HSE06. That is also its band gap.", "The transition across r²SCAN+U's least direct gap is forbidden or nearly so: its Kane energy 2|p|²/m is under 0.01 eV. The first transition at that point whose mean Kane energy is 1 eV or more lies 0.74 eV higher.", "The polarisations' onsets lie close together: their spread, from where one reaches 1 per μm to where all do, is 0.02 eV.", "Up to 12 eV, the mean ε₂, smoothed by 0.1 eV, has peaks of 0.34 at 5.1 eV, 4.0 at 7.2 eV, 3.4 at 8.2 eV and 7.6 at 9.3 eV.", "The order of its spins splits polarisations that the given structure makes alike, so the spread of the onsets is unsure, and the birefringence may owe something to that order.", "The remaining notes are on the crystal's structure and ground state.", "The magnetic order is undecided, since the lowest states are too close to rank with confidence.", "The gap depends on the order: in r²SCAN+U and on the same k-points, another state, with a net moment of 2.0 μB per formula unit, has a gap that is 0.12 eV narrower."]}, "run_times": {"this_property": ["HSE06 single point with band energies (30 atoms, 16 k-points, bands at 4 k-points, spin-polarised): 62 s on 16 vCPUs (AMD EPYC).", "r²SCAN+U single point with independent-particle optics (30 atoms, 144 k-points, 239 bands, k·p interpolation between the k-points, spin-polarised): 4.3 min on 16 vCPUs (AMD EPYC).", "r²SCAN+U single point with independent-particle optics (30 atoms, 144 k-points, 1 k-point for the optics, 62 empty bands, spin-polarised): 59 s on 16 vCPUs (AMD EPYC).", "Together these used 1.7 vCPU-hours."]}}